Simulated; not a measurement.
{"formula": "ThI3Cl", "space_group": "C2/m", "property": "orbital make-up of the electronic states", "method": {"name": "r²SCAN+rVV10, with Löwdin's projections of the states", "program": "our DFT code", "known_error": "In our tests on 61 crystals, our DFT code and VASP agreed within 0.05 eV on a centre and 1 point on a share nine times in ten, but another choice of orbitals often changes a share by 10 to 60% of itself, and typically moves a centre by 0.1 eV, or by 0.3 for an early metal's d and 0.7 for a metal's p."}, "notes": ["Our DFT code projects the states on free atoms' orbitals, made orthogonal by Löwdin's method, and our own script averages over energy, so counts and shares are approximate.", "A shell's centre is the mean energy of the middle 80% of its filled states, over all its element's atoms, and its marks are the means around their 10% and 90% points. Its count includes its share of the bonds, so a formally empty shell has one too.", "Energies are from the valence-band top, and states are counted down to −12 eV, or −17 for Th 6d, I 5p and Cl 3p. A shell may have gaps between its marks, so its centre is a mean and needn't be a level. Weight in a distant band can pull a mark far out, and the centre too.", "The shares of the highest filled and the lowest empty state are means over any states that are degenerate with them. Those within 0.3 eV can differ, since a flatter band nearby can outweigh that state.", "In reality the 5f states of Th are much changed by spin–orbit coupling and by correlation, which are left out, so their figures are only a rough guide.", "The rest of the states lies in shells that aren't named, such as most elements' outer s, or in no orbital, as between the atoms. Most metals' empty p shells aren't projected on, so their neighbours' counts and shares take in part of that weight.", "The d shell of Th is wide enough to take in part of the neighbours' states, so its weight in the filled states can be too high.", "The f shell of Th is empty in the free atom, so its count is mixed in from other states, and its weight in the filled states depends much on the projection.", "r²SCAN puts the empty f levels of Th too low, so their share of the lowest empty states can be too high.", "These states are calculated without spin–orbit coupling, which would split I 5p, Th 5f and Th 6d.", "The remaining notes are on the crystal's structure and ground state.", "The gap of a halide in r²SCAN+rVV10 is typically 25 to 35% too narrow, by our tests.", "With spin–orbit coupling a gap in r²SCAN+rVV10 is usually too narrow, so it needn't be nearer the real one than the gap without."], "structure": {"cell": {"a": 11.418, "b": 9.696, "c": 7.701, "beta": 99.55}, "sites": [["Th", "4i", 0.1874, 0, 0.4428], ["I", "4i", 0.3069, 0, 0.1312], ["I", "8j", 0.1216, 0.3088, 0.3247], ["Cl", "4i", 0.0565, 0, 0.7176]], "relaxed_in": "r²SCAN+rVV10", "starting_structure": "a calculated one, made by putting other elements into a structure from the Materials Project or the Crystallography Open Database and relaxing it with the learned potential PET-OMat"}, "values": {"filled_shells": {"Th 6d": {"electrons_per_atom": 2.2, "centre_eV": null, "lower_mark_eV": null, "upper_mark_eV": -1.0}, "Th 5f": {"electrons_per_atom": 0.6, "centre_eV": -1.6, "lower_mark_eV": -4.1, "upper_mark_eV": -0.4}, "I 5p": {"electrons_per_atom": 5.2, "centre_eV": -1.5, "lower_mark_eV": -3.0, "upper_mark_eV": -0.4}, "Cl 3p": {"electrons_per_atom": 5.3, "centre_eV": -3.57, "lower_mark_eV": -4.2, "upper_mark_eV": -2.0}}, "shares_within_0.3_eV_of_the_valence_band_top_percent": {"I 5p": 94, "Th 5f": 3, "Th 6d": 2, "the rest": 1}, "shares_within_0.3_eV_of_the_conduction_band_bottom_percent": {"Th 5f": 85, "Th 6d": 10, "I 5p": 1, "Cl 3p": 1, "the rest": 3}, "shares_of_the_highest_filled_state_percent": {"I 5p": 94, "Th 5f": 4, "Th 6d": 2, "the rest": 1}, "shares_of_the_lowest_empty_state_percent": {"Th 5f": 67, "Th 6d": 27, "Cl 3p": 2, "I 5p": 1, "the rest": 4}}, "ground_state": {"method": "r²SCAN+rVV10", "program": "our DFT code", "energy_above_hull_meV_per_atom": 59, "magnetic_order": "none"}, "notes_on_the_results": {"notes": ["Part of Th 6d lies far down, among the s bands, which pull its lower mark down to −11.7 eV, and can pull its centre too, which comes out at −3.48 eV, so neither is given as a value.", "The remaining notes are on the crystal's structure and ground state.", "The crystal lies 59 meV per atom above another structure of this formula, one from our own calculations in space group P2_1/c."]}, "run_times": {"this_property": ["Our DFT code, r²SCAN+rVV10 single point with density of states (10 atoms, 4×4×4 k-mesh, 8×8×8 k-mesh for the density of states): 60 s on 16 vCPUs (Intel Xeon)."]}}